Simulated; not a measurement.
{"formula": "Y4U2O11", "space_group": "C2", "property": "effective masses", "method": {"name": "r²SCAN+U without spin–orbit coupling or phonons, as the bare bands' conductivity masses, averaged over each edge's carriers at 300 K", "program": "The DFT code and BoltzTraP2 26.3.1"}, "notes": ["A carrier's mass is the harmonic mean over directions.", "The distance to the next band is the least at one k-point, among the states within 0.1 eV of the edge.", "A density-of-states mass is that of one band with both spins which would hold as many carriers.", "The moments are held in their order, which a real crystal may have lost at 300 K. Another order, even of nearly the same energy, can halve or double a heavy mass.", "Values are capped at 50 mₑ. A heavier mass is only rough, and the interpolation's noise can make it far too light.", "These masses can depend strongly on the U, and with the same U two codes differed by a quarter in one of our tests. Real carriers in such a crystal may hop as small polarons, which are left out.", "In reality an actinide's 5f bands are much changed by spin–orbit coupling and by correlation, which are left out, so the figures for any edge that is made of them are only a rough guide.", "Coordinates of k are in the reciprocal axes of the conventional cell.", "The remaining notes are on the crystal's structure and ground state.", "The ground state's moments on uranium are the spins alone, without the orbital moments that spin–orbit coupling brings. The real moments on uranium, and their order, may be quite different, or they may vanish.", "In our tests on UO₂, CeO₂ and CeF₃, the gap in r²SCAN+U was about 1 to 3 eV too narrow (against the measured gaps in Chen and Kaltsoyannis, J. Phys. Chem. C 126, 11426, 2022; Lukens et al., Chemical Science, 2023; and Itoh et al., Journal of Luminescence, 2009).", "With spin–orbit coupling a gap in r²SCAN+U is usually too narrow, so it needn't be nearer the real one than the gap without.", "r²SCAN+U can choose the wrong magnetic order, or give one to a crystal that really has none."], "caution": "Some of these results are doubtful; see the notes after them.", "structure": {"cell": {"a": 12.256, "b": 5.375, "c": 7.388, "beta": 107.76}, "sites": [["Y", "4c", 0.0032, 0, 0.243], ["Y", "4c", 0.1789, 0.4492, 0.5837], ["U", "4c", 0.1582, 0.495, 0.0726], ["O", "2a", 0, 0.2654, 0], ["O", "2a", 0, 0.7482, 0], ["O", "2b", 0, 0.2285, 0.5], ["O", "4c", 0.1364, 0.6912, 0.8069], ["O", "4c", 0.1539, 0.7324, 0.3462], ["O", "4c", 0.1723, 0.2416, 0.3041], ["O", "4c", 0.1832, 0.2051, 0.8586]], "relaxed_in": "r²SCAN+U (U = 1 eV on uranium)", "starting_structure": "a guess, made by putting other elements into another crystal's structure, and relaxing or resizing it with learned potentials"}, "values": {"electron_mass_mₑ": 28, "electron_masses_by_direction_mₑ": {"at 2° from [10−1]": 18, "at 27° from [101]": 26, "along b": "over 50"}, "electron_density_of_states_mass_mₑ": 11, "effective_density_of_conduction_states_at_300_K_per_cm3": 8.7e+20, "conduction_bottom_at": "zone-boundary point k = (1, 0, −0.5)", "distance_to_the_next_conduction_band_of_its_spin_eV": 0.06, "distance_to_the_conduction_bottom_of_the_other_spin_eV": 0.48, "hole_mass_mₑ": 17, "hole_masses_by_direction_mₑ": {"along b": 8.7, "at 5° from [10−1]": 19, "at 24° from [101]": "over 50"}, "hole_density_of_states_mass_mₑ": 7.4, "effective_density_of_valence_states_at_300_K_per_cm3": 5.1e+20, "valence_top_at": "zone-boundary point k = (1, 0, −0.5)", "distance_to_the_next_valence_band_of_its_spin_eV": 0.04, "distance_to_the_valence_top_of_the_other_spin_eV": 1.11}, "ground_state": {"method": "r²SCAN+U", "program": "dft", "energy_above_hull_meV_per_atom": 46, "magnetic_order": "ferromagnetic", "kind_of_order_is_decided_in_this_method": false}, "notes_on_the_results": {"notes": ["Electrons, whose edge lies at the zone-boundary point k = (1, 0, −0.5): 17.8 mₑ at 2° from [10−1], 26.4 at 27° from [101] and 76 along b, with a harmonic mean of 28.0. Their density-of-states mass, that of one band with both spins which would hold as many carriers as all their valleys do, is 10.7 mₑ. At the edge's own wavevector, the next band of its spin lies 0.11 eV higher. Among the states within 0.1 eV of the edge, that vertical distance falls to about 0.06 eV. The other spin's edge lies about 0.48 eV higher.", "Holes, whose edge lies at the zone-boundary point k = (1, 0, −0.5): 8.69 mₑ along b, 18.9 at 5° from [10−1] and 110 at 24° from [101], with a harmonic mean of 16.9. Their density-of-states mass, that of one band with both spins which would hold as many carriers as all their valleys do, is 7.44 mₑ. At the edge's own wavevector, the next band of its spin lies 0.19 eV lower. Among the states within 0.1 eV of the edge, that vertical distance falls to about 0.04 eV. The other spin's edge lies about 1.11 eV lower.", "The gap of these bands, 1.66 eV, is well under HSE06's, 3.05, so their edges may be other states than the real ones, or have other shapes.", "The remaining notes are on the crystal's structure and ground state.", "The magnetic order is undecided, since the lowest states are too close to rank with confidence."], "on_the_method": {"known_error": "We have no test on magnets or on bands as narrow as its electrons' and holes', whose masses depend strongly on the functional and the U, and whose real carriers often hop as small polarons."}}, "run_times": {"this_property": ["r²SCAN+U single point with band energies, 4 runs (17 atoms, 256 k-points, spin-polarised): from 80 s to 3.0 min (both of those: bands at 320 k-points) on 16 vCPUs, summing to 9.8 min.", "BoltzTraP2, band interpolation and Boltzmann transport (17 atoms, 8 bands, 234 irreducible k-points): 6 s on 4 vCPUs (AMD EPYC).", "Together these used 2.6 vCPU-hours."]}}